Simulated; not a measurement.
{"formula": "Ag3Cl8", "space_group": "C2/m", "property": "plasma frequency and Fermi velocity", "method": {"name": "r²SCAN+rVV10", "program": "The DFT code and BoltzTraP2 26.3.1", "known_error": "In our tests on 28 metals, its plasma frequencies missed the measured ones by 13% in the median and were mostly too high, most of all in the magnets Fe and FeSn, at 1.7 and 2.6 times the measured."}, "notes": ["BoltzTraP2 interpolated the bands from 1549 irreducible k-points. The sums over the Fermi surface are at 300 K, without spin–orbit coupling. The plasma frequency is Drude's, unscreened. All electrons are taken to have one mean free path λ, which isn't calculated. Correlations that make electrons heavier are left out.", "These are the figures of the magnetic order that is given, and can change much with that order.", "The remaining notes are on the crystal's structure and ground state.", "Without a U, r²SCAN+rVV10 can turn an insulating oxide or halide with moments into a metal.", "r²SCAN+rVV10 can give a metal moments that are too large, or that the real one lacks, and can choose the wrong order."], "caution": "Some of these results are doubtful; see the notes after them.", "structure": {"cell": {"a": 12.299, "b": 7.302, "c": 6.187, "beta": 103.02}, "sites": [["Ag", "2a", 0, 0, 0], ["Ag", "4f", 0.25, 0.25, 0.5], ["Cl", "4i", 0.1439, 0, 0.6185], ["Cl", "4i", 0.4398, 0, 0.3607], ["Cl", "8j", 0.1334, 0.2429, 0.1274]], "relaxed_in": "r²SCAN+rVV10", "starting_structure": "a calculated one from the Alexandria database"}, "values": {"plasma_frequency_eV": 0.29, "rms_fermi_velocity_1e5_m_per_s": 1.11, "resistivity_times_mean_free_path_1e-16_ohm_m2": 696, "lowest_plasma_frequency_eV": 0.19, "highest_plasma_frequency_eV": 0.36, "resistivity_times_mean_free_path_along_best_axis_1e-16_ohm_m2": 484, "resistivity_times_mean_free_path_along_worst_axis_1e-16_ohm_m2": null, "spin_polarisation_of_current_percent": -97}, "ground_state": {"method": "r²SCAN+rVV10", "program": "dft", "energy_above_hull_meV_per_atom": 45, "magnetic_order": "ferrimagnetic"}, "notes_on_the_results": {"notes": ["The plasma frequency is 0.36 eV at 21° from the normal to the ab plane, 0.29 along b and 0.19 at 3° from [10−1], with a root mean square of 0.29.", "The resistivity times λ is 484 × 10⁻¹⁶ Ω m² at 21° from the normal to the ab plane, 620 along b and 1600 at 3° from [10−1], with a harmonic mean of 696. A product of over 999 isn't given as a value, since it is only rough, and the k-mesh's noise can make it far too low.", "The mean plasma frequency is 0.04 eV for the majority spin and 0.29 eV for the minority spin, which add in squares. In these sums the two spins have 0.00 and 0.06 states per eV and atom. With one relaxation time, the current's spin polarisation is 97%, in favour of the minority spin.", "A plasma frequency under 0.2 eV may be mostly the k-mesh's noise.", "In this method it has few carriers, whose number rests on a slight overlap of the bands, so these figures are only rough.", "The remaining notes are on the crystal's structure and ground state.", "The crystal's relaxation began in space group P-1 with 11 atoms in the primitive cell, and ended within 0.03 Å of the higher symmetry of space group C2/m.", "Against the structure on which the magnetic orders were first compared, the lowest one's relaxation strains the crystal by up to 10.1% and shifts atoms by up to 0.50 Å."]}, "run_times": {"this_property": ["r²SCAN+rVV10 single point with band energies, 9 runs (11 atoms, 324 k-points, spin-polarised): from 29 s (bands at 86 k-points) to 1.8 min (bands at 516 k-points) on 16 vCPUs (Intel Xeon), summing to 9.9 min.", "BoltzTraP2, band interpolation and Boltzmann transport, 4 runs (11 atoms, 6 bands): from 5 s (86 irreducible k-points) to 16 s (1,549 irreducible k-points) on 4 vCPUs (AMD EPYC), summing to 32 s.", "Together these used 2.7 vCPU-hours."]}}